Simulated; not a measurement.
{"formula": "C5HN9O4", "space_group": "P2_1/c", "property": "Bader charges", "method": {"name": "r²SCAN+rVV10, with Bader's analysis of the density", "program": "our DFT code", "known_error": "In our tests on over 100 crystals, our DFT code's and VASP's mean charges of an element differed by 0.01 e in the median, and by about 0.3 e at most, in perchlorates, where our DFT code's match a calculation with all the electrons."}, "notes": ["Sites are numbered by element in the order of the structure's list, and are given only where an element's atoms differ by 0.05 e or more.", "A Bader charge is not an oxidation state: in a salt it's usually smaller, and in an alloy it also counts how the atoms share the space.", "Our own script averages the atoms' charges, and gives any maximum of the density on a bond between two like atoms of a non-metal or metalloid to those atoms.", "The remaining notes are on the crystal's structure and ground state.", "In a crystal of molecules, the gap in r²SCAN+rVV10 was typically 35 to 45% narrower than by G₀W₀ in our tests."], "structure": {"cell": {"a": 9.085, "b": 11.662, "c": 9.233, "beta": 116.17}, "sites": [["C", "4e", 0.0593, 0.076, 0.2624], ["C", "4e", 0.0961, 0.6203, 0.2577], ["C", "4e", 0.1399, 0.0924, 0.1675], ["C", "4e", 0.2711, 0.0154, 0.2283], ["C", "4e", 0.3215, 0.6945, 0.3549], ["H", "4e", 0.1293, 0.5376, 0.9687], ["O", "4e", 0.0184, 0.1537, 0.9041], ["O", "4e", 0.1695, 0.2273, 0.5916], ["O", "4e", 0.3662, 0.051, 0.0457], ["O", "4e", 0.4849, 0.5841, 0.7221], ["N", "4e", 0.1054, 0.1792, 0.0439], ["N", "4e", 0.1481, 0.5046, 0.8726], ["N", "4e", 0.1614, 0.6023, 0.1521], ["N", "4e", 0.1943, 0.6786, 0.389], ["N", "4e", 0.2756, 0.5425, 0.854], ["N", "4e", 0.3084, 0.6501, 0.2145], ["N", "4e", 0.3837, 0.5079, 0.6628], ["N", "4e", 0.4215, 0.2114, 0.4638], ["N", "4e", 0.461, 0.747, 0.4567]], "relaxed_in": "r²SCAN+rVV10", "starting_structure": "a measured one from the Crystallography Open Database"}, "values": {"mean_charges_e": {"C": 0.88, "H": 0.56, "O": -0.46, "N": -0.35}, "charges_of_unlike_sites_e": {"C1": 0.55, "C2": 1.09, "C3": 0.33, "C4": 0.96, "C5": 1.47, "N1": 0.41, "N2": -0.78, "N3": -0.64, "N4": -1.16, "N5": -0.61, "N6": -0.53, "N7": 0.34, "N8": 0.32, "N9": -0.47}, "mean_basin_volumes_Å3": {"C": 7.1, "H": 2.3, "O": 16.4, "N": 12.4}}, "ground_state": {"method": "r²SCAN+rVV10", "program": "our DFT code", "energy_above_hull_meV_per_atom": 683, "magnetic_order": "none"}, "run_times": {"this_property": ["Our DFT code, r²SCAN+rVV10 single point with Bader charges (76 atoms, 48 k-points): 66 s on 16 vCPUs (Intel Xeon)."]}}